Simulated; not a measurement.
{"formula": "MgTa2O6", "space_group": "P4_2/mnm", "property": "relaxed structure and ground state", "method": {"name": "PBE", "program": "dft", "in_general": "The crystal is relaxed with density functional theory in a plane-wave PAW code, using PBE, a GGA functional, with spin. DFT starts from a learned potential's guess (PET-MAD or PET-OMat) where that lies near the starting structure, and from the starting structure too where the guess goes far. A few collinear magnetic orders are tried wherever a moment survives, and the relaxation keeps the starting symmetry unless such an order lowers it. All this is at 0 K, for perfectly ordered crystals, without zero-point energy, spin–orbit coupling, a Hubbard U or long-range dispersion forces."}, "values": {"volume_Å3_per_atom": 11.71, "density_g_per_cm3": 7.6, "formation_energy_eV_per_atom": -2.86, "band_gap_eV": 2.91, "least_direct_gap_eV": 2.94, "magnetic_order": "none"}, "structure": {"cell": {"a": 4.774, "c": 9.25}, "sites": [["Mg", "2a", 0, 0, 0], ["Ta", "4e", 0, 0, 0.332], ["O", "4f", 0.3114, 0.3114, 0], ["O", "8j", 0.2972, 0.2972, 0.3236]], "relaxed_in": "PBE", "starting_structure": "a measured one from the Crystallography Open Database", "before_relaxation": {"space_group": "P4_2/mnm", "cell": {"a": 4.719, "c": 9.2}, "sites": [["Mg", "2a", 0, 0, 0], ["Ta", "4e", 0, 0, 0.3319], ["O", "4f", 0.308, 0.308, 0], ["O", "8j", 0.297, 0.297, 0.323]]}}, "measured": ["Measured at an unlisted temperature: a = 4.719 Å and c = 9.200 Å (Journal of Solid State Chemistry 142, 263, 1999; COD 2002433). The relaxed volume is 2.9% larger. In the measured cell, the relaxed fractional coordinates put every atom within 0.03 Å of its measured place."], "notes_on_the_results": {"notes": ["Relaxed MgTa₂O₆: space group P4_2/mnm, 18 atoms in the primitive cell, 11.71 Å³ per atom, 7.60 g/cm³", "Neighbours: Mg has 6 O (2 at 2.10 and 4 at 2.13 Å) [MgO₆ octahedron, angles 80 to 100°]. Ta has 6 O (2 at 1.99 and 4 at 2.01 Å) [TaO₆ octahedron, angles 79 to 97°]. O1 has 2 Ta at 2.01 Å and 1 Mg at 2.10 Å. O2 has 2 Ta at 1.99 and 2.01 Å and 1 Mg at 2.13 Å. The shortest Mg–Ta distance is 3.07 Å and Ta–Ta 3.11 Å.", "Formation energy: −2.860 eV per atom, from hcp Mg (space group P6_3/mmc), bcc Ta (space group Im-3m) and O₂ molecules.", "Magnetism: no moments survive from a start with parallel spins.", "Band gap (PBE): 2.91 eV, indirect, from Γ to a point near k = (0.2, 0, 0). At their nearest, the two edges' k-points lie 0.26 Å⁻¹ apart. The least direct gap is 2.94 eV, at Γ. Here k is in the reciprocal axes of the conventional cell."]}, "run_times": {"this_calculation": ["PBE single point, 2 runs (18 atoms): 7 s (192 k-points) and 9 s (75 k-points, spin-polarised) on 4 vCPUs.", "PBE relaxation (18 atoms, 75 k-points, 6 steps): 7 s on 4 vCPUs (AMD EPYC).", "PBE single point with band energies, 3 runs (18 atoms, 75 k-points): from 5 s (bands at 7 k-points) to 9 s (bands at 59 k-points) on 4 vCPUs (AMD EPYC), summing to 20 s.", "Together these used 2.9 vCPU-minutes."]}}